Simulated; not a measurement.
{"formula": "GdTi0.375Al0.625O3", "space_group": "Pnma", "property": "random alloy", "of": {"alloy": "GdTi1-xAlxO3", "x": 0.625}, "method": {"name": "r²SCAN+U (U = 1.4 eV on Ti) on a special quasirandom cell of 80 atoms, at 0 K and without the entropy of mixing; the gap is HSE06's without spin–orbit coupling, from that cell's highest filled level to its lowest empty one", "program": "The DFT code, and icet 4.0 for the arrangement", "known_error": "In our tests on seven magnetic oxides of Ti or V, HSE06's gap was 0.9 to 2.2 eV wider than the measured one."}, "notes": ["The gap is that of one small arrangement, whose outermost levels may lie on a few atoms, so it can differ in a larger cell.", "r²SCAN+U can choose the wrong magnetic order for an end member, or give one to a crystal that really has none.", "The distances are means over each shared site's 6 nearest atoms."], "structure": {"cell": {"a": 5.489, "b": 7.53, "c": 5.314}, "sites": [["Gd", "4c", 0.0583, 0.25, 0.4859], [{"Ti": 0.375, "Al": 0.625}, "4a", 0, 0, 0], ["O", "4c", 0.4783, 0.25, 0.5899], ["O", "8d", 0.2025, 0.5464, 0.7042]], "relaxed_in": "r²SCAN+U", "starting_structure": "one between the relaxed GdTiO3 and GdAlO3, both begun in the structure of GdTiO3, which is a calculated one from the Materials Project"}, "values": {"band_gap_eV": 2.37, "mixing_energy_meV_per_atom": 18.8, "interaction_parameter_eV_per_shared_site": 0.4, "formation_energy_eV_per_atom": -3.604, "net_spin_moment_μB_per_atom": 1.32, "mean_sizes_of_spin_moments_in_atomic_spheres_μB": {"Gd": 6.85, "Ti": 0.64}, "density_g_per_cm3": 7.26, "volume_Å3_per_atom": 10.98, "volume_above_vegards_law_percent": 0.6, "mean_nearest_neighbour_distances_Å": {"Ti–O": 2.03, "Al–O": 1.93}}, "ground_state": {"method": "r²SCAN+U", "program": "dft", "energy_above_hull_meV_per_atom": 19}, "notes_on_the_results": {"notes": ["The cell's spins were started in the ferrimagnetic order that was found for GdTiO3, with its ions' orbitals filled as in the end members. Another cell, which was started in GdAlO3's order, gave a mixing energy of 20.6 meV per atom, at x = 0.625. No other start was tried, so a lower state may exist, and a real alloy's spins may be disordered. The mixing energy is taken from each end member's own lowest state, which for GdAlO3 is antiferromagnetic.", "Of its spins, 6 of the 6 on Ti ended against the net moment, and none had turned over.", "The structure is the supercell's average, in GdTiO3's symmetry, and the atoms lie up to 0.12 Å from its sites. A learned potential took the relaxation's first steps, and DFT finished it.", "The formation energy is relative to ferromagnetic hcp Gd, fcc Al, Ti's fitted energy and O₂'s fitted energy."]}, "run_times": {"this_property": ["r²SCAN+U single point, 27 runs (20 atoms, spin-polarised): from 12 s (24 k-points, light settings) to 42 s (180 k-points) on 4 vCPUs, summing to 11 min.", "r²SCAN+U single point, 18 runs (spin-polarised): from 9 s to 32 s (both of those: 20 atoms, 36 k-points, light settings) on 16 vCPUs, summing to 5.0 min.", "r²SCAN+U search for the lowest filling of the orbitals, 2 runs (20 atoms, 18 k-points, spin-polarised, light settings): 18 s to 3.8 min each on 4 vCPUs.", "r²SCAN+U relaxation, 2 runs (20 atoms, spin-polarised): 14 s (36 k-points, 6 steps) and 60 s (90 k-points, 8 steps) on 16 vCPUs.", "r²SCAN+U single point with band energies, 3 runs (20 atoms, 180 k-points, spin-polarised): from 13 s (bands at 10 k-points) to 26 s (bands at 73 k-points) on 16 vCPUs (AMD EPYC), summing to 56 s.", "The learned potential PET-OMat, first guess at the structure, which DFT may not use (20 atoms): 10 s on 4 vCPUs (AMD EPYC).", "r²SCAN single point, 10 runs (20 atoms, spin-polarised): from 13 s to 27 s (both of those: 54 k-points, light settings) on 4 vCPUs (AMD EPYC), summing to 3.1 min.", "r²SCAN single point, 11 runs (spin-polarised): from 8 s (40 atoms, 3×3×3 k-mesh, light settings) to 23 s (20 atoms, 200 k-points) on 16 vCPUs, summing to 2.5 min.", "r²SCAN relaxation, 2 runs (20 atoms, spin-polarised): 11 s (36 k-points, 6 steps) and 13 s (54 k-points, 5 steps) on 16 vCPUs (AMD EPYC).", "r²SCAN single point with band energies, 3 runs (20 atoms, 200 k-points, spin-polarised): from 25 s (bands at 81 k-points) to 27 s (bands at 22 k-points) on 16 vCPUs (AMD EPYC), summing to 78 s.", "The learned potential PET-OMat, relaxations of the shaken end members, with the choice of their supercell (80 atoms): 34 s on 4 vCPUs (AMD EPYC).", "icet and the learned potential PET-OMat, search for a special quasirandom structure, and its relaxation to start DFT from (80 atoms): 48 s on 4 vCPUs (AMD EPYC).", "r²SCAN+U relaxation, 2 runs (80 atoms, 3×3×3 k-mesh, spin-polarised, 6 steps): 7.2 to 8.4 min each on 16 vCPUs (AMD EPYC).", "r²SCAN+U single point, 2 runs (80 atoms, 48 k-points, spin-polarised): 5.3 to 5.8 min each on 16 vCPUs (AMD EPYC).", "r²SCAN+U single point with band energies, 2 runs (80 atoms, 48 k-points, spin-polarised): 7.3 min (bands at 24 k-points) and 8.3 min (bands at 36 k-points) on 16 vCPUs (AMD EPYC).", "HSE06 single point with band energies (80 atoms, 8 k-points, bands at 1 k-point, spin-polarised): 4.8 min on 32 vCPUs (AMD EPYC).", "Together these used 18 vCPU-hours.", "Its runs, timed or not, include those on its pure end members."]}}